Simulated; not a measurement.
{"formula": "ScHfTe4", "space_group": "P2/m", "property": "optical response and colour of a metal", "method": {"name": "r²SCAN+rVV10", "program": "dft", "known_error": "In our tests on 21 metals, its reflectance near 633 nm missed the measured one by 4 percentage points in the median, but by 19 to 28 in copper, TiN and AuAl₂, and in an earlier test by 38 in VN."}, "notes": ["The spectrum is that of independent particles, without local fields or spin–orbit coupling. The free electrons' damping isn't calculated, but taken as 0.1 eV. The transitions between bands are smeared by 0.1 eV, and their lifetimes, which would smooth peaks and dips, are left out.", "A reflectance is a flat surface's at normal incidence, and the colour is that of its mirror reflection in daylight. They and ε are means over polarisations. The film is free-standing and has that mean ε, and the sunlight is AM1.5G. The sphere is far smaller than the wavelength, and a value for a range is a mean over photon energy.", "Local fields would change ε most for light polarised perpendicular to its layers.", "The lowest plasmon is taken as the first energy at which ε₁ rises through zero with an ε₂ under 2, or under 5 if that zero is sharp. The strongest peak of energy loss can lie far higher."], "structure": {"cell": {"a": 6.659, "b": 3.971, "c": 6.902, "beta": 90.19}, "sites": [["Sc", "1a", 0, 0, 0], ["Hf", "1f", 0, 0.5, 0.5], ["Te", "2m", 0.262, 0, 0.3366], ["Te", "2n", 0.2615, 0.5, 0.8302]], "relaxed_in": "r²SCAN+rVV10", "starting_structure": "a calculated one from the Alexandria database"}, "values": {"unscreened_plasma_energy_of_free_electrons_eV": 3.31, "least_unscreened_plasma_energy_over_polarisations_eV": 2.63, "polarisation_of_plasmon_and_onset": "in the direction in which the crystal conducts best", "lowest_plasmon_eV": 1.19, "interband_onset_eV": null, "width_of_clear_window_above_plasmon_eV": 0.0, "reflectance_percent": {"450 nm": 29, "550 nm": 44, "633 nm": 42, "650 nm": 41}, "permittivity_at_633_nm": {"ε1": 5.0, "ε2": 14}, "interband_ε2": {"0.5 eV": 21, "0.75 eV": 11, "1 eV": 5.2, "1.25 eV": 4.2, "1.5 eV": 7.7, "2 eV": 14, "3 eV": 5.3, "5 eV": 7.7}, "colour_CIELAB": {"L*": 71, "a*": -6, "b*": 15, "C*": 16}, "sunlight_absorbed_by_an_opaque_piece_percent": 60, "daylight_through_a_10_nm_film_percent": 39, "width_of_hyperbolic_range_eV": 0.0, "absorption_of_a_small_sphere_in_water_um2_per_um3": {"400 to 700 nm": 21, "700 to 1350 nm": 8.4}, "mean_interband_ε2_from_800_to_2500_nm": 8.3}, "ground_state": {"method": "r²SCAN+rVV10", "program": "dft", "energy_above_hull_meV_per_atom": 45, "magnetic_order": "none"}, "notes_on_the_results": {"notes": ["The free electrons' plasma energy is 3.31 eV (3.6 along c, 3.6 along b and 2.6 along a). The plasmon is given for light polarised in the direction in which the crystal conducts best. With the transitions between bands, the lowest plasmon lies at 1.19 eV, where that polarisation's ε₁ rises through zero and ε₂, with the free electrons' part, is 3.7. With such a loss a zero counts only if its width is under a fifth of its energy, and this one's width is 0.21 eV, which depends on the assumed damping.", "Up to 8 eV, the mean ε₂ of the transitions between bands has local peaks of 14 at 2.0 eV and 8.1 at 4.8 eV. For light polarised in the direction in which the crystal conducts best, the ε₂ of the transitions between bands is already over 1 at 0.3 eV, the lowest energy that is looked at, so no onset is given. It is over 1 at the plasmon, so no clear window, in which it would stay under 1, opens there.", "At 633 nm, by axis, ε is 3.0 + 15i along b, 5.5 + 7.9i at 3° from a and 6.6 + 18i nearly perpendicular to the ab plane. Depending on the polarisation, the reflectance runs from 32 to 47%, a contrast of 16 points by the unrounded values.", "Between 0.5 and 5 eV, a small sphere of it in water absorbs with its most prominent peak at 1.10 eV, where its cross-section for each volume is 16 μm² per μm³ and ε is −3.2 + 4.8i for the polarisation that absorbs most. By 5 eV that cross-section has risen further, to 45. The sphere's plasmon needs ε₁ near −3.5 and a small ε₂.", "From 6.86 eV to 7.74 eV, ε₁ is negative for one polarisation and positive for another, and that is the widest of several such stretches. But to count as hyperbolic it has to be larger in size than ε₂ in both, and no such range is 0.05 eV wide. Within that stretch it comes nearest at 7.01 eV, where ε is −1.1 + 7.9i at 12° from a and 0.79 + 5.7i at 12° from c."]}, "run_times": {"this_property": ["r²SCAN+rVV10 single point with independent-particle optics (6 atoms, 320 k-points, 160-point k-mesh for the optics, 111 bands, k·p interpolation between the k-points): 85 s on 4 vCPUs (AMD EPYC)."]}}